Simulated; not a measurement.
{"formula": "Ag2CrO4", "space_group": "Fddd", "property": "orbital make-up of the electronic states", "method": {"name": "r²SCAN, with Löwdin's projections of the states", "program": "our DFT code", "known_error": "In our tests on 61 crystals, our DFT code and VASP agreed within 0.05 eV on a centre and 1 point on a share nine times in ten, but another choice of orbitals often changes a share by 10 to 60% of itself, and typically moves a centre by 0.1 eV, or by 0.3 for an early metal's d and 0.7 for a metal's p."}, "notes": ["Our DFT code projects the states on free atoms' orbitals, made orthogonal by Löwdin's method, and our own script averages over energy, so counts and shares are approximate.", "A shell's centre is the mean energy of the middle 80% of its filled states, over all its element's atoms, and its marks are the means around their 10% and 90% points. Its count includes its share of the bonds, so a formally empty shell has one too.", "What a shell has below the lowest energy that is counted, as in the 2s bands of N, O and F, is left out, so its count can be short.", "Energies are from the valence-band top, and states are counted down to −12 eV. A shell may have gaps between its marks, so its centre is a mean and needn't be a level. Weight in a distant band can pull a mark far out, and the centre too.", "The shares of the highest filled and the lowest empty state are means over any states that are degenerate with them. Those within 0.3 eV can differ, since a flatter band nearby can outweigh that state.", "The rest of the states lies in shells that aren't named, such as most elements' outer s, or in no orbital, as between the atoms. Most metals' empty p shells aren't projected on, so their neighbours' counts and shares take in part of that weight."], "structure": {"origin_choice": 2, "cell": {"a": 6.415, "b": 9.897, "c": 12.155}, "sites": [["Ag", "16f", 0.125, 0.471, 0.125], ["Cr", "8a", 0.125, 0.125, 0.125], ["O", "32h", 0.0244, 0.2761, 0.4517]], "relaxed_in": "r²SCAN", "starting_structure": "a calculated one from the Open Quantum Materials Database"}, "values": {"filled_shells": {"Ag 4d": {"electrons_per_atom": 9.8, "centre_eV": -2.23, "lower_mark_eV": -4.3, "upper_mark_eV": -1.0}, "Cr 3d": {"electrons_per_atom": 3.9, "centre_eV": -5.0, "lower_mark_eV": -6.0, "upper_mark_eV": -1.7}, "O 2p": {"electrons_per_atom": 4.8, "centre_eV": -3.92, "lower_mark_eV": -5.8, "upper_mark_eV": -1.2}}, "shares_within_0.3_eV_of_the_valence_band_top_percent": {"Ag 4d": 53, "O 2p": 40, "Cr 3d": 3, "the rest": 4}, "shares_within_0.3_eV_of_the_conduction_band_bottom_percent": {"Cr 3d": 54, "O 2p": 21, "Ag 4d": 2, "the rest": 23}, "shares_of_the_highest_filled_state_percent": {"Ag 4d": 49, "O 2p": 49, "the rest": 2}, "shares_of_the_lowest_empty_state_percent": {"Cr 3d": 56, "O 2p": 16, "Ag 4d": 1, "the rest": 27}}, "ground_state": {"method": "r²SCAN", "program": "our DFT code", "energy_above_hull_meV_per_atom": 8, "magnetic_order": "none"}, "notes_on_the_results": {"notes": ["The remaining notes are on the crystal's structure and ground state.", "The crystal lies 8 meV per atom above another structure of this formula, one built by analogy with a form of Ag₂MoO₄, in space group Fd-3m.", "Another structure of this formula, a measured one (COD 1509782) in space group Pnma, lies 6 meV per atom below the crystal.", "At its size, the gap in r²SCAN is typically 20 to 40% too narrow, by our tests, and can be under half the real one."]}, "run_times": {"this_property": ["Our DFT code, r²SCAN single point with density of states (14 atoms, 6×6×6 k-mesh, 11×11×11 k-mesh for the density of states): 22 s on 16 vCPUs (AMD EPYC)."]}}